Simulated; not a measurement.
{"property": "hyperfine couplings of a paramagnetic defect, as ESR and ENDOR would see them", "host": "diamond", "formula": "C", "defect": "Mg on a site of C next to a vacancy of C", "symbol": "Mg_C–v_C", "charge": -3, "spin_S": "1/2", "method": "Every coupling is calculated by DFT, and not measured, in the plane-wave PAW program VASP 6.6.1 (a patched build), with the tensors as in Szász, Hornos, Marsman and Gali (Phys. Rev. B 88, 075202). Each is under its method's name: the screened hybrid HSE06; DD-PBE0, an unscreened hybrid with a share of 1/ε∞ = 0.173 of exact exchange (with ε∞ from r²SCAN in our DFT code); the meta-GGA r²SCAN; or the GGA PBEsol. With less exact exchange a trapped carrier tends to spread further. The cell has 216 sites, on r²SCAN's lattice from our DFT code, with the Γ point alone, a cutoff of 405 eV and the PAW files C and Mg_pv. The starting structure and the spin came from an earlier search over sites, shapes and spins, in r²SCAN and HSE06 in our DFT code. That state was first relaxed more tightly in HSE06 in that program. HSE06 relaxed it at that spin, aiming at forces under 0.05 eV/Å. Each method was then made self-consistent at that one structure and spin, from HSE06's orbitals. The contact term includes VASP's perturbative term for the core's polarisation at C, which VASP finds with a GGA's potential in every method. It leaves out the frozen core's polarisation at Mg. The calculation is scalar-relativistic, with no spin–orbit coupling, and so has no g shift and no orbital term. It has no vibrations either. Nuclear spins, moments and abundances are from EasySpin's table, after Stone (IAEA INDC(NDS)-0658 and 0650).", "lab_check": "For nuclei other than transition-metal guests' own, the method passed its check against 73 measured couplings of 45 centres: HSE06's median error in a coupling's size was 7%, with 65 within 30%. DD-PBE0's was 7%, r²SCAN's 10% and PBEsol's 19%. HSE06's median error in 16 measured quadrupole couplings' sizes was 8%, and 58 of 71 centres had the point group of their source's model. Signs weren't checked, and many of the measured values were read from abstracts or from others' tables. Another 8 measured centres have no finished calculation.", "known_error": "In tests in HSE06 on a few centres, the largest coupling of the atom with the most spin changed by up to 7% in a cell twice as large (5 centres, in SiC, AlN, Si₃N₄ and HfO₂), by up to 3% with a higher cutoff and finer grids (9 centres), and by under 1% when relaxed further (10). In the first two of those tests, weaker couplings changed by up to 11% and 6%. All of those were at the Γ point. For five more centres in smaller cells of InGaZnO₄, In₂O₃ and ZnO, three of them at a mean-value point, the higher cutoff and finer grids changed none by over 4%. In narrower gaps the spin reaches further, and the errors are larger: for Se⁺ in Si, in PBEsol, 512 sites on a mesh changed the nearest Si's coupling by about 20%, and a weaker one by over a factor of two. Each PAW file was tested on a few small radicals or free ions, against all-electron X2C in PySCF in the same functional, with the coupling's operator by our own code. Each isotope below has VASP's error in a for the worst test with s-like spin, and for the worst with pure p or d spin, whose a comes from polarisation alone, where there was such a test. Those errors are percentages of the all-electron HSE06 value, and a positive one lies on the side away from zero. With p or d spin, much of r²SCAN's and PBEsol's difference from HSE06 in a is this error in the core's treatment, so b and the atoms' spins compare the functionals more fairly. The field gradients weren't tested in that way. Quadrupole couplings of B, Zn, Ga, Ge and In may be somewhat off. Searching 61 defects again, with three times the random moves, found a lower state at 7 of their 183 stable charges (4%).", "definitions": "Couplings are for H = S·A·I, with the state's whole spin S, and include the sign of the isotope's magnetic moment. The isotropic part a is the contact term. The axial part b is half of the dipolar principal value of largest size, so an axial tensor has a + 2b along its axis and a − b across it. At g = 2, 28.0 MHz splits a line by 1 mT. Vzz is the electric field gradient's principal value of largest size, and η is |Vxx − Vyy|/|Vzz|. In the methods other than HSE06, b and Vzz are from the principal values whose axes lie nearest to HSE06's. An atom's spin is the net spin, in electrons, of all the space that is nearer to it than to any other atom, so a vacancy's is shared among its neighbours. The parts by angular momentum are those within its PAW sphere, which misses much of a diffuse orbital and can take in some of a neighbour's. Places are in Å from the defect's middle. They and the axes are in the Cartesian frame of the primitive cell below. A small v is a vacancy.", "notes": ["In PBEsol a level is partly filled, or a filled one lies above an empty one, so there the state isn't a gapped ground state at this spin.", "A list of an atom's neighbours stops at twelve, so more can lie within its range of lengths.", "In like centres the energy changes little in HSE06 as the spin is shared otherwise among their atoms, so this one may share it otherwise, or show an average."], "structure_in_HSE06": {"in_words": "One Mg lies about midway between a 4-fold site of C and a 4-fold site of C, both empty, with 12 C at 2.05 to 2.67 Å.", "atoms_as_element_x_y_z_spin": ["Mg 0.00 0.00 0.00 0.02", "C 1.40 -0.55 -1.40 0.00", "C -1.40 0.55 1.40 0.00", "C -1.40 -1.42 -0.55 0.19", "C 1.40 1.42 0.55 0.19", "C -0.55 1.42 -1.40 0.19", "C 0.55 -1.42 1.40 0.19"]}, "spin_on_all_atoms_by_element": {"HSE06": {"C": 0.98, "Mg": 0.03}, "DD-PBE0": {"C": 0.97, "Mg": 0.03}, "r²SCAN": {"C": 0.97, "Mg": 0.03}, "PBEsol": {"C": 0.97, "Mg": 0.03}}, "isotopes": {"²⁵Mg": {"I": "5/2", "γ/2π_MHz/T": -2.608, "Q_barn": 0.199, "natural_abundance_percent": 10.0, "tests_on_radicals": {"with s-like spin": {"all_electron_a_in_HSE06_MHz": -177, "VASP's_error_percent": {"HSE06": 0, "r²SCAN": -6, "PBEsol": 0}}, "VASP's_error_in_b_in_HSE06_percent": 1}}, "¹³C": {"I": "1/2", "γ/2π_MHz/T": 10.708, "natural_abundance_percent": 1.07, "tests_on_radicals": {"with s-like spin": {"all_electron_a_in_HSE06_MHz": 288, "VASP's_error_percent": {"HSE06": 1, "r²SCAN": 9, "PBEsol": 5}}, "with pure p spin": {"all_electron_a_in_HSE06_MHz": 83.2, "VASP's_error_percent": {"HSE06": 5, "r²SCAN": 40, "PBEsol": 19}}, "VASP's_error_in_b_in_HSE06_percent": 3}}}, "about_the_shells": "No symmetry was imposed on the runs. The approximate point group has those of the crystal's operations that keep the nearby atoms within 0.07 Å (0.2 Å in a flexible network, if its bonds match), and the main spins and their couplings within 15%, in HSE06 or on a mesh if one was run. Spins and tensors are averaged over it, since the supercell and its k-point often have less symmetry than the defect. Where they split like nuclei by more than that, the group found is too low. A shell is the nuclei of one element that lie about as far from the defect's middle and whose principal values match within about 5% of the largest, by symmetry or by chance. Its values are their mean, and its place, neighbours and axis are those of one of them. Only the defect's own atoms, those with the most spin and the most strongly coupled are given, and none that lies nearly as close to the defect's image in the next cell. The values are for one frozen structure, whose spin can be gathered on fewer atoms than ESR finds. A real centre that hops or tunnels between like distortions shows their average, and one on another of the host's sites may differ.", "approximate_point_group": "C2h", "shells": [{"nucleus": "²⁵Mg", "count": 1, "role": "the defect's own", "place_Å": "0.00 0.00 0.00", "from_the_nearest_atom_with_the_most_spin_Å": 2.06, "neighbours": "6 C at 2.05 to 2.06 Å", "spin_on_each_atom": {"HSE06": 0.025, "DD-PBE0": 0.027, "r²SCAN": 0.028, "PBEsol": 0.034}, "spin_in_its_sphere_in_HSE06": {"s": -0.004, "p": -0.006, "d": 0.024}, "isotropic_a_MHz": {"HSE06": 9.74, "DD-PBE0": 8.35, "r²SCAN": 6.25, "PBEsol": 4.14}, "axial_b_MHz": {"HSE06": -0.23, "DD-PBE0": -0.22, "r²SCAN": -0.14, "PBEsol": -0.17}, "principal_values_in_HSE06_MHz": [10.0, 9.92, 9.28], "axis_of_b_in_HSE06": "0.53 0.66 -0.53", "quadrupole_coupling_eQVzz/h_MHz": {"HSE06": -9.37, "DD-PBE0": -9.37, "r²SCAN": -10.6, "PBEsol": -8.6}, "η_in_HSE06": 0.44}, {"nucleus": "¹³C", "count": 4, "role": "the one with the most spin in HSE06", "place_Å": "-1.40 -1.42 -0.55", "neighbours": "3 C at 1.49 to 1.51 Å and 1 Mg at 2.06 Å", "spin_on_each_atom": {"HSE06": 0.192, "DD-PBE0": 0.188, "r²SCAN": 0.185, "PBEsol": 0.146}, "spin_in_its_sphere_in_HSE06": {"s": 0.015, "p": 0.12}, "isotropic_a_MHz": {"HSE06": 78.8, "DD-PBE0": 73.6, "r²SCAN": 75.5, "PBEsol": 50.7}, "core's_part_of_a_in_HSE06_MHz": -24.9, "axial_b_MHz": {"HSE06": 22.1, "DD-PBE0": 21.6, "r²SCAN": 21.8, "PBEsol": 16.3}, "principal_values_in_HSE06_MHz": [123, 56.9, 56.4], "axis_of_b_in_HSE06": "0.60 0.55 0.58"}, {"nucleus": "¹³C", "count": 4, "place_Å": "-0.45 3.12 -3.12", "from_the_nearest_atom_with_the_most_spin_Å": 2.43, "neighbours": "4 C at 1.53 to 1.55 Å", "spin_on_each_atom": {"HSE06": 0.011, "DD-PBE0": 0.011, "r²SCAN": 0.011, "PBEsol": 0.009}, "spin_in_its_sphere_in_HSE06": {"s": 0.002, "p": 0.007}, "isotropic_a_MHz": {"HSE06": 10.0, "DD-PBE0": 10.0, "r²SCAN": 11.3, "PBEsol": 8.53}, "core's_part_of_a_in_HSE06_MHz": -1.44, "axial_b_MHz": {"HSE06": 1.57, "DD-PBE0": 1.55, "r²SCAN": 1.65, "PBEsol": 1.25}, "principal_values_in_HSE06_MHz": [13.2, 8.47, 8.43], "axis_of_b_in_HSE06": "0.47 -0.62 0.63"}, {"nucleus": "¹³C", "count": 4, "place_Å": "-2.25 3.14 -1.33", "from_the_nearest_atom_with_the_most_spin_Å": 2.42, "neighbours": "4 C at 1.53 to 1.55 Å", "spin_on_each_atom": {"HSE06": 0.012, "DD-PBE0": 0.012, "r²SCAN": 0.013, "PBEsol": 0.01}, "spin_in_its_sphere_in_HSE06": {"s": 0.002, "p": 0.009}, "isotropic_a_MHz": {"HSE06": 9.61, "DD-PBE0": 9.46, "r²SCAN": 10.7, "PBEsol": 7.27}, "core's_part_of_a_in_HSE06_MHz": -1.71, "axial_b_MHz": {"HSE06": 1.75, "DD-PBE0": 1.74, "r²SCAN": 1.88, "PBEsol": 1.39}, "principal_values_in_HSE06_MHz": [13.1, 7.92, 7.8], "axis_of_b_in_HSE06": "-0.59 0.61 -0.54"}, {"nucleus": "¹³C", "count": 4, "place_Å": "-2.24 1.33 -3.13", "from_the_nearest_atom_with_the_most_spin_Å": 2.43, "neighbours": "4 C at 1.53 to 1.55 Å", "spin_on_each_atom": {"HSE06": 0.011, "DD-PBE0": 0.011, "r²SCAN": 0.011, "PBEsol": 0.009}, "spin_in_its_sphere_in_HSE06": {"s": 0.001, "p": 0.007}, "isotropic_a_MHz": {"HSE06": 7.97, "DD-PBE0": 7.94, "r²SCAN": 9.18, "PBEsol": 6.65}, "core's_part_of_a_in_HSE06_MHz": -1.43, "axial_b_MHz": {"HSE06": 1.62, "DD-PBE0": 1.61, "r²SCAN": 1.74, "PBEsol": 1.32}, "principal_values_in_HSE06_MHz": [11.2, 6.38, 6.31], "axis_of_b_in_HSE06": "0.61 -0.46 0.65"}, {"nucleus": "¹³C", "count": 4, "place_Å": "0.42 2.22 -2.21", "from_the_nearest_atom_with_the_most_spin_Å": 1.5, "neighbours": "4 C at 1.50 to 1.55 Å", "spin_on_each_atom": {"HSE06": -0.002, "DD-PBE0": -0.002, "r²SCAN": -0.003, "PBEsol": 0.0}, "spin_in_its_sphere_in_HSE06": {"s": -0.001, "p": -0.004}, "isotropic_a_MHz": {"HSE06": -7.65, "DD-PBE0": -7.05, "r²SCAN": -7.7, "PBEsol": -4.84}, "core's_part_of_a_in_HSE06_MHz": 0.79, "axial_b_MHz": {"HSE06": 0.46, "DD-PBE0": 0.47, "r²SCAN": 0.47, "PBEsol": 0.45}, "principal_values_in_HSE06_MHz": [-8.31, -7.91, -6.72], "axis_of_b_in_HSE06": "-0.12 -0.67 0.74"}, {"nucleus": "¹³C", "count": 4, "place_Å": "-1.35 0.46 -2.23", "from_the_nearest_atom_with_the_most_spin_Å": 1.51, "neighbours": "4 C at 1.51 to 1.56 Å", "spin_on_each_atom": {"HSE06": 0.004, "DD-PBE0": 0.005, "r²SCAN": 0.004, "PBEsol": 0.005}, "spin_in_its_sphere_in_HSE06": {"s": -0.001, "p": 0.001}, "isotropic_a_MHz": {"HSE06": -6.47, "DD-PBE0": -5.93, "r²SCAN": -5.61, "PBEsol": -3.6}, "core's_part_of_a_in_HSE06_MHz": -0.46, "axial_b_MHz": {"HSE06": 1.31, "DD-PBE0": 1.31, "r²SCAN": 1.42, "PBEsol": 0.95}, "principal_values_in_HSE06_MHz": [-8.3, -7.27, -3.85], "axis_of_b_in_HSE06": "0.82 0.42 0.38"}, {"nucleus": "¹³C", "count": 4, "place_Å": "-1.36 2.25 -0.46", "from_the_nearest_atom_with_the_most_spin_Å": 1.49, "neighbours": "4 C at 1.49 to 1.55 Å", "spin_on_each_atom": {"HSE06": -0.001, "DD-PBE0": 0.0, "r²SCAN": -0.001, "PBEsol": 0.003}, "spin_in_its_sphere_in_HSE06": {"s": -0.001, "p": -0.003}, "isotropic_a_MHz": {"HSE06": -4.64, "DD-PBE0": -4.04, "r²SCAN": -4.36, "PBEsol": -2.56}, "core's_part_of_a_in_HSE06_MHz": 0.61, "axial_b_MHz": {"HSE06": 0.63, "DD-PBE0": 0.64, "r²SCAN": 0.67, "PBEsol": 0.6}, "principal_values_in_HSE06_MHz": [-5.38, -5.15, -3.38], "axis_of_b_in_HSE06": "-0.68 0.74 0.04"}], "agreement_between_methods": {"about": "Each is against HSE06. The overlap is 1 − Σ|s − s′|/Σ(|s| + |s′|) over all atoms, and is 1 where their spins are the same. The counts and the mean are over the shells above that have a principal value of 5 MHz or more in HSE06, and the mean is of the changes' sizes, in the principal value whose axis lies nearest to that of HSE06's largest.", "DD-PBE0": {"overlap_of_the_atoms'_spins": 0.98, "shells_with_the_same_sign_of_a": "8 of 8", "same_strongest_shell": true, "mean_change_in_the_largest_principal_value_percent": 6}, "r²SCAN": {"overlap_of_the_atoms'_spins": 0.97, "shells_with_the_same_sign_of_a": "8 of 8", "same_strongest_shell": true, "mean_change_in_the_largest_principal_value_percent": 11}, "PBEsol": {"overlap_of_the_atoms'_spins": 0.8, "shells_with_the_same_sign_of_a": "8 of 8", "same_strongest_shell": true, "mean_change_in_the_largest_principal_value_percent": 32}}, "host_crystal": {"space_group": "Fd-3m", "primitive_cell_Å": ["0.0000 1.7799 -1.7799", "-1.7799 -1.7799 0.0000", "0.0000 1.7799 1.7799"], "supercell_matrix": [[-3, 0, 3], [-3, 0, -3], [-3, -6, -3]], "nearest_image_Å": 10.7}, "run_times": ["a rough start in PBEsol or PBEsol+U, an HSE06 relaxation, and the couplings in HSE06 and then in the three other methods, in VASP (215 atoms): 1,920 s on 16 vCPUs (Intel Xeon)."]}